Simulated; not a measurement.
{"formula": "Rh2NiGe", "space_group": "Fmmm", "property": "relaxed structure and formation energy", "method": {"name": "r²SCAN", "program": "dft", "known_error": "On magnetic metals in our tests, it missed measured formation enthalpies by 0.08 eV per atom and volumes by 2% on average. Its competing phases and elements may have used any of our builds. Put on one zero, their energies agreed within 0.13 meV per atom in nine of ten, but about one magnetic run in fifty ended in another state."}, "notes": ["A learned potential took the relaxation's first steps, and DFT finished it. No distortion of lower symmetry was looked for, except any that an order of spins or orbitals brings, so the crystal may be unstable against one.", "The hull is built from a list of measured and predicted phases of these elements, in the same method. Most of those were relaxed by a learned potential and then loosely by DFT, which in a few left the potential's cell as it was.", "In our tests the cohesive energies of 22 transition metals missed by 0.4 eV per atom on average, and a compound carries its elements' errors in proportion.", "The states at the Fermi level are averaged over about 0.1 eV.", "A label such as Rh1 counts that element's sites, in the structure's order.", "The formation energy is relative to fcc Rh, ferromagnetic fcc Ni and diamond Ge.", "r²SCAN can give a metal moments that are too large, or that the real one lacks, and can choose the wrong order."], "caution": "Some of these results are doubtful; see the notes after them.", "structure": {"cell": {"a": 6.733, "b": 7.802, "c": 7.916}, "sites": [["Rh", "8f", 0.25, 0.25, 0.25], ["Rh", "8g", 0.2061, 0, 0], ["Ni", "8h", 0, 0.2804, 0], ["Ge", "8i", 0, 0, 0.2701]], "relaxed_in": "r²SCAN", "before_relaxation": {"source": "a calculated one from the Alexandria database", "space_group": "Fmmm", "cell": {"a": 6.924, "b": 7.782, "c": 7.971}, "sites": [["Rh", "8f", 0.25, 0.25, 0.25], ["Rh", "8g", 0.1975, 0, 0], ["Ni", "8h", 0, 0.291, 0], ["Ge", "8i", 0, 0, 0.2692]]}}, "values": {"formation_energy_eV_per_atom": -0.29, "energy_above_hull_meV_per_atom": 61, "cohesive_energy_eV_per_atom": 5.14, "band_gap_eV": 0.0, "states_at_fermi_level_per_eV_per_atom": 0.76, "unenhanced_sommerfeld_coefficient_mJ_per_K2_per_mol_of_atoms": 1.79, "density_g_per_cm3": 10.77, "volume_Å3_per_atom": 12.99, "magnetic_order": "ferromagnetic", "kind_of_order_is_decided_in_this_method": false, "net_moment_μB_per_formula_unit": 1.29, "dimensions_of_bonding": 3, "is_polar": false, "nearest_neighbours_Å": {"Ni–Ge": 2.5, "Rh–Ge": 2.55}, "neighbours": {"Rh1": "4 Ge at 2.58 Å, 4 Ni at 2.61 Å and 4 Rh at 2.79 Å [distorted cuboctahedron]", "Rh2": "4 Ge (2 at 2.55 and 2 at 2.69 Å), 4 Ni (2 at 2.59 and 2 at 2.62 Å) and 5 Rh (1 at 2.78 and 4 at 2.79 Å)", "Ni": "2 Ge at 2.50 Å and 8 Rh (2 at 2.59, 4 at 2.61 and 2 at 2.62 Å)", "Ge": "2 Ni at 2.50 Å and 8 Rh (2 at 2.55, 4 at 2.58 and 2 at 2.69 Å)"}, "shortest_distances_of_other_pairs_Å": {"Ge–Ge": 3.38, "Ni–Ni": 3.4}, "lowest_mixture_of_other_formulas": [{"formula": "Rh2Ge", "space_group": "Pnma", "share_of_atoms": 0.75, "formation_energy_eV_per_atom": -0.468, "structure_is_from": "the Materials Project"}, {"formula": "Ni", "share_of_atoms": 0.25}], "energy_above_that_mixture_meV_per_atom": 61}, "measured": ["Measured on NiGeRh2 (Fm-3m): saturation moment per atom 0.1425 μB (4.2 K, magnetization).", "Measured on Rh2NiGe (phase not stated): saturation moment per atom 0.142 μB (5 K)."], "notes_on_the_results": {"notes": ["Another structure of this formula, one built by analogy with a form of Rh₂MnGe, in space group Fm-3m, lies 27 meV per atom below the crystal. That structure has a formation energy of −0.317 eV per atom and 13.0 Å³ per atom, and is listed with 4 atoms in its primitive cell. On its own mesh of k-points, that structure's gap is zero in r²SCAN.", "The magnetic order is undecided, since the lowest states are too close to rank with confidence."]}, "run_times": {"relaxation_and_ground_state": ["The learned potential PET-OMat, first guess at the structure, which DFT may not use (8 atoms): 9 s on 4 vCPUs (AMD EPYC).", "r²SCAN single point, 13 runs (8 atoms): from 9 s (432 k-points, light settings) to 47 s (432 k-points, spin-polarised, light settings) on 4 vCPUs, summing to 5.2 min.", "r²SCAN single point, 29 runs (spin-polarised): from 8 s (16 atoms, 216 k-points, light settings) to 55 s (16 atoms, 500 k-points) on 16 vCPUs, summing to 8.2 min.", "r²SCAN relaxation, 3 runs (spin-polarised, 5 steps): from 10 s (8 atoms, 7×7×7 k-mesh) to 23 s (16 atoms, 192 k-points) on 16 vCPUs (AMD EPYC), summing to 52 s.", "r²SCAN single point with band energies (8 atoms, 10×10×10 k-mesh, bands at 366 k-points, spin-polarised): 59 s on 16 vCPUs (Intel Xeon).", "Together these used 3.0 vCPU-hours."]}}